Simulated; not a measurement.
{"formula": "Zr8C5N3", "space_group": "R-3m", "property": "surface energy and work function", "of": {"face": "(0 1 -1 2)", "terminations": ["Zr4C3N, with Zr4C2N2 at 2.33 Å beneath it as cut", "Zr4C2N2, with Zr4C3N at 2.33 Å beneath it as cut"]}, "method": {"name": "r²SCAN on a slab", "program": "dft", "known_error": "In our r²SCAN tests, work functions were 0.2 eV too low on average and up to 0.7 (37 faces of 16 crystals), and five elements' mean surface energies within 21% of measurement; compounds' are untested."}, "notes": ["The surface stress is rough: in our test on one face of a metal, it went from 0.8 to 1.9 N/m with the mesh and the thickness.", "The cut breaks 36.7 Zr–Zr (3.28 to 3.32 Å), 11.5 Zr–C (2.32 to 2.33 Å) and 6.9 Zr–N (2.34 Å) bonds per nm², for the two new faces together.", "The slab's two sides differ, so its energy and stress are their means, and any pair of numbers is in the order of the terminations.", "The slab is bare and stoichiometric. A learned potential (PET-OMat) chose its cut and starting positions, from which r²SCAN relaxed it, with its middle held. A reconstruction may have been missed, and no other thickness was tried."], "values": {"mean_surface_energy_J_per_m2": 1.64, "work_function_eV": [3.1, 2.83], "mean_tensile_surface_stress_averaged_over_directions_N_per_m": 2.7, "outer_atoms_move_out_from_slab_middle_A": [{"Zr": -0.1, "C": -0.01, "N": -0.07}, {"Zr": -0.11, "N": -0.04, "C": -0.01}]}, "structure": {"cell": {"a": 6.599, "c": 16.167}, "sites": [["Zr", "6c", 0, 0, 0.2489], ["Zr", "18h", 0.1663, 0.8337, 0.0837], ["C", "3a", 0, 0, 0], ["C", "3b", 0, 0, 0.5], ["C", "9d", 0.5, 0, 0.5], ["N", "9e", 0.5, 0, 0]], "relaxed_in": "r²SCAN", "starting_structure": "a guess, made by putting other elements into another crystal's structure, and relaxing or resizing it with learned potentials", "slab": {"atoms": 48, "thickness_A": 14.0, "surface_cell": {"a": 6.6, "b": 6.6, "gamma": 90.0}}}, "ground_state": {"method": "r²SCAN", "program": "dft", "energy_above_hull_meV_per_atom": 6, "magnetic_order": "none"}, "run_times": {"this_property": ["The learned potential PET-OMat, first guess at the structure, which DFT may not use (16 atoms): 9 s on 4 vCPUs (AMD EPYC).", "The learned potential PET-OMat, screening and relaxations of candidate slabs, 3 runs (at most 112 atoms): from 35 s (1 face) to 1.7 min (13 faces) on 16 vCPUs (AMD EPYC), summing to 3.0 min.", "r²SCAN relaxation in a fixed cell, 4 runs (36 k-points, cell with vacuum): from 36 s (32 atoms, 5 steps) to 51 s (48 atoms, 4 steps) on 16 vCPUs (AMD EPYC), summing to 2.8 min.", "r²SCAN single point, 7 runs: from 25 s (16 atoms, 1,053 k-points) to 59 s (48 atoms, 81 k-points, cell with vacuum) on 16 vCPUs (AMD EPYC), summing to 5.1 min.", "Together these used 2.9 vCPU-hours.", "These runs were for 4 cuts of its faces together."]}}